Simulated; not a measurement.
{"material": "amorphous Ge₄₆In₆Se₄₈", "nominal_atomic_percent": {"Ge": 46.0, "In": 6.0, "Se": 48.0}, "how_its_cells_were_made": "A learned potential (a NEP) cooled 6 melts of about 100 atoms (starting temperature 1200 K) at 0.7 K/ps, under 0.3 GPa, and another, PET-MAD, annealed them. VASP, in r²SCAN+rVV10 without spin, then relaxed each glass's atoms and volume at 0 K. The melts were cooled under a load, which was chosen to bring six trial glasses near their measured densities. So fast a quench leaves more disorder than a real glass has, and the composition may really crystallise or unmix.", "cell": "Number 2 of 6. One cell's values scatter about the glass's.", "atoms_in_the_cell": {"Ge": 46, "In": 6, "Se": 48}, "structure": {"method": "A learned potential's quench, last relaxed in r²SCAN+rVV10 by our DFT code.", "cubic_cell_side_angstrom": 13.756, "positions_angstrom": {"Ge": [[3.67, 6.92, 3.18], [3.29, 2.84, 10.14], [6.73, 10.41, 8.27], [3.0, 3.53, 7.64], [0.06, 0.75, 0.63], [0.65, 8.54, 5.84], [5.48, 6.77, 7.56], [11.65, 3.71, 12.99], [9.07, 4.07, 5.01], [8.44, 0.63, 5.26], [3.62, 4.63, 2.07], [2.31, 6.74, 5.3], [7.95, 3.69, 8.69], [5.58, 9.67, 4.45], [10.71, 3.12, 6.85], [0.18, 10.3, 4.04], [12.87, 4.79, 6.19], [1.37, 1.04, 9.98], [5.37, 0.03, 8.94], [10.38, 10.91, 3.94], [3.57, 8.45, 13.19], [12.86, 4.34, 1.45], [2.7, 2.48, 5.13], [0.18, 4.39, 10.54], [10.76, 13.31, 6.47], [8.08, 3.06, 1.03], [3.8, 10.92, 2.97], [6.47, 1.02, 6.87], [5.45, 6.54, 10.11], [6.94, 10.8, 12.91], [7.66, 7.28, 10.95], [11.24, 13.17, 9.06], [7.88, 10.76, 4.69], [8.51, 12.96, 1.5], [5.11, 9.18, 6.86], [3.32, 13.19, 13.18], [5.23, 4.28, 0.13], [7.36, 5.99, 5.82], [3.35, 13.15, 7.69], [3.16, 10.7, 7.15], [4.21, 4.77, 11.58], [9.18, 8.44, 0.84], [0.06, 11.68, 12.15], [9.64, 5.72, 10.75], [1.45, 3.44, 1.68], [12.64, 1.08, 10.33]], "In": [[1.7, 7.79, 10.38], [12.57, 7.46, 12.8], [10.04, 10.61, 10.81], [4.1, 0.44, 2.39], [11.67, 1.84, 2.82], [10.8, 7.41, 4.73]], "Se": [[1.75, 2.26, 13.32], [5.18, 1.5, 10.77], [5.97, 7.51, 3.44], [12.23, 0.15, 12.48], [10.91, 9.6, 13.06], [8.97, 5.64, 7.82], [13.64, 6.6, 1.26], [0.55, 3.89, 8.08], [4.68, 3.33, 3.79], [5.73, 11.69, 10.0], [2.24, 11.44, 5.0], [11.64, 3.29, 10.24], [8.59, 8.19, 5.72], [0.97, 4.94, 4.56], [10.82, 5.07, 3.67], [2.35, 5.96, 12.38], [8.15, 11.78, 6.94], [11.96, 11.17, 5.76], [9.23, 13.0, 10.38], [9.98, 2.07, 13.68], [1.2, 0.31, 7.65], [12.99, 6.77, 10.23], [2.11, 12.63, 10.87], [11.38, 9.04, 2.81], [3.13, 6.08, 7.54], [10.39, 5.8, 13.15], [7.86, 3.94, 11.02], [1.23, 9.57, 7.99], [10.8, 12.75, 2.47], [4.54, 10.96, 13.59], [8.43, 9.01, 9.35], [1.18, 9.24, 12.55], [7.31, 5.29, 0.85], [9.15, 1.68, 8.22], [1.3, 12.35, 0.72], [2.52, 8.85, 2.3], [4.33, 0.37, 5.63], [7.16, 12.96, 3.65], [6.99, 8.27, 13.05], [12.16, 1.44, 5.8], [1.38, 1.5, 3.18], [7.87, 10.5, 1.54], [8.68, 2.3, 3.29], [6.0, 3.4, 7.34], [12.33, 11.08, 9.59], [6.07, 2.01, 0.28], [4.22, 8.58, 10.51], [12.53, 7.27, 6.75]]}}, "density": {"method": "The volume that VASP's r²SCAN+rVV10 gave after the learned potential's quench.", "known_error": "It was about 4% under the measured density in 32 chalcogenide glasses and films.", "g_per_cm3": 4.99}, "thermal_conductivity": {"method": "Calculated by the harmonic theory of Allen and Feldman, in r²SCAN+rVV10 without spin, by our plane-wave PAW DFT code. That relaxed the cell's atoms again at its volume, to 0.003 eV/Å, and found its force constants by perturbation theory, at 300 eV and Γ. They were interpolated to 4×4×4 wavevectors. The long-ranged forces of the Born charges are left out in this cell, where the filled and empty levels at that k-point, which may be a defect's, lie within 0.5 eV, and the levels there are smeared by 0.05 eV. A mode's diffusivity sums its couplings to the others by the heat flux, and we gave that sum's delta function a Gaussian's standard deviation of 0.4 meV, which is four spacings of the lower half of the modes. The modes have Bose–Einstein statistics, and the structure is frozen at every temperature. Anharmonicity, the long free paths of sound waves, any electrons' heat and a film's interfaces are left out.", "known_error": "It usually reads low, and it failed its check on changes. For about 35 chalcogenide glasses and films at room temperature, it gave a median of about 0.75 of the measured value, and 0.6 to 1.15 for eight in ten. Most bulk selenides read about 0.7, as did Ge₂Sb₂Te₅, the best-measured film, while one laboratory's films and two Te-rich glasses mostly read high. It followed the changes among bulk Ge–Ga–Se glasses, but among like tellurides it did worse than assuming none. Other temperatures are unchecked, and many such glasses soften or crystallise below 600 K.", "at_300_k_w_per_m_k": 0.232, "along_x_y_and_z_at_300_k_w_per_m_k": [0.233, 0.247, 0.215], "by_temperature_w_per_m_k": {"100 K": 0.204, "150 K": 0.22, "200 K": 0.226, "250 K": 0.23, "300 K": 0.232, "400 K": 0.234, "500 K": 0.235, "600 K": 0.235}}, "run_times": ["r²SCAN+rVV10 relaxation, perturbation theory and Allen–Feldman sums in our DFT code (100 atoms): 902 s on 16 vCPUs (AMD EPYC)."]}